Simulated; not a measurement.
{"formula": "Li3SbO4", "space_group": "P2/c", "property": "orbital make-up of the electronic states", "method": {"name": "r²SCAN, with Löwdin's projections of the states", "program": "our DFT code", "known_error": "In our tests on 61 crystals, our DFT code and VASP agreed within 0.05 eV on a centre and 1 point on a share nine times in ten, but another choice of orbitals often changes a share by 10 to 60% of itself, and typically moves a centre by 0.1 eV, or by 0.3 for an early metal's d and 0.7 for a metal's p."}, "notes": ["Our DFT code projects the states on free atoms' orbitals, made orthogonal by Löwdin's method, and our own script averages over energy, so counts and shares are approximate.", "A shell's centre is the mean energy of the middle 80% of its filled states, over all its element's atoms, and its marks are the means around their 10% and 90% points. Its count includes its share of the bonds, so a formally empty shell has one too.", "What a shell has below the lowest energy that is counted, as in the 2s bands of N, O and F, is left out, so its count can be short.", "Energies are from the valence-band top, and states are counted down to −12 eV, or −17 for Sb 5s. A shell may have gaps between its marks, so its centre is a mean and needn't be a level. Weight in a distant band can pull a mark far out, and the centre too.", "The shares of the highest filled and the lowest empty state are means over any states that are degenerate with them. Those within 0.3 eV can differ, since a flatter band nearby can outweigh that state.", "These states are calculated without spin–orbit coupling, which would split Sb 5p.", "The remaining notes are on the crystal's structure and ground state.", "The gap in r²SCAN is typically 20 to 30% too narrow, by our tests."], "caution": "Some of these results are doubtful; see the notes after them.", "structure": {"cell": {"a": 5.113, "b": 6.079, "c": 5.113, "beta": 108.54}, "sites": [["Li", "2e", 0, 0.0709, 0.25], ["Li", "2e", 0, 0.6469, 0.25], ["Li", "2f", 0.5, 0.8891, 0.25], ["Sb", "2f", 0.5, 0.3555, 0.25], ["O", "4g", 0.255, 0.1386, 0.0227], ["O", "4g", 0.2762, 0.3977, 0.5061]], "relaxed_in": "r²SCAN", "starting_structure": "a measured one from the Crystallography Open Database"}, "values": {"filled_shells": {"Sb 5s": {"electrons_per_atom": 0.7, "centre_eV": -7.39, "lower_mark_eV": -8.2, "upper_mark_eV": -6.4}, "Sb 5p": {"electrons_per_atom": 1.1, "centre_eV": -4.13, "lower_mark_eV": -5.1, "upper_mark_eV": -2.5}, "O 2p": {"electrons_per_atom": 5.2, "centre_eV": -1.8, "lower_mark_eV": -4.9, "upper_mark_eV": -0.3}}, "shares_within_0.3_eV_of_the_valence_band_top_percent": {"O 2p": 98, "the rest": 2}, "shares_within_0.3_eV_of_the_conduction_band_bottom_percent": {"O 2p": 30, "Sb 5s": 25, "the rest": 45}, "shares_of_the_highest_filled_state_percent": {"O 2p": 98, "the rest": 2}, "shares_of_the_lowest_empty_state_percent": {"O 2p": 26, "Sb 5s": 24, "the rest": 50}}, "ground_state": {"method": "r²SCAN", "program": "our DFT code", "energy_above_hull_meV_per_atom": 0, "magnetic_order": "none"}, "notes_on_the_results": {"notes": ["The rest of the states lies in shells that aren't named, such as most elements' outer s, or in no orbital, as between the atoms. At the conduction-band bottom it is so large that the named shells are a poor description. Most metals' empty p shells aren't projected on, so their neighbours' counts and shares take in part of that weight."]}, "run_times": {"this_property": ["Our DFT code, r²SCAN single point with density of states (16 atoms, 100 k-points, 1,296-point k-mesh for the density of states): 18 s on 16 vCPUs (AMD EPYC)."]}}